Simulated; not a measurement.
{"material": "amorphous Mg₀.₆Ga₀.₄O₁.₂ on 4H-SiC", "family": "amorphous insulators on GaN and silicon carbide", "design": {"channel": "4H-SiC", "host": "Mg", "guest": "Ga", "share": 0.4, "nitrogen": 0}, "what": "one cell of amorphous Mg₀.₆Ga₀.₄O₁.₂", "formula": "Ga24Mg36O72", "method": "Quenched from the melt with the learned potential PET-MAD, which also gave the vibrations, and relaxed with its cell in r²SCAN (our DFT code). The gap with vibrations is from one snapshot, so its difference from the gap at rest is noisy. A gap is at Γ. It passes over one filled level for every 20 anions, and up to as many empty ones that are spread over fewer than ten atoms. The optical permittivity is from r²SCAN in VASP.", "check_against_measurements": {"summary": "Barriers for holes were compared with 18 photoemission values from three groups, mostly of simple oxides on GaN. A change of insulator within one group's values was 0.63 eV off, against 1.03 eV for predicting no change, but among the metal oxides alone it was hardly better than predicting no change. Barriers for electrons failed the same check (1.6 eV off, no better than no change), and oxynitrides, the interface's own dipole and the other properties are unchecked.", "properties": {"barrier for holes": {"bar": "missed, with an error in a change of 0.63 eV, where 0.5 was allowed and predicting no change gives 1.03", "least_change_taken_as_resolved": "0.65 eV"}}, "failed": {"barrier for electrons": "an error in a change of 1.63 eV, against a bar of 0.50 and 1.60 for predicting no change"}}, "known_limit": "Against 12 measured cases on GaN and SiC, ten of this method's conduction edges were within about 0.8 eV, as often high as low. MgO's was about 3 eV too low, and that of an oxide of Al and Ti 1.5 eV too high. So a change in the barrier for electrons between insulators was no better than predicting none.", "caveats": ["By our own rule, a cell is partly crystallised if its cations' strongest Bragg peak is over half a perfect crystal's. Glassy ones have 0.15 to 0.4 of it, and some lie between.", "The hybrid's gaps of these glasses can miss those of real films by about 2 eV either way. Silica's is 9.9 eV against a measured 8.9 (Afanas'ev and Stesmans, 2000), and MgO's barriers on GaN are 2.3 eV for holes and 0.1 for electrons, against a measured 1.2 and 2.8 (Supardan and colleagues, 2019)."], "quench_ps": 14.7, "partly_crystallised": false, "density_g_cm3": 3.904, "optical_permittivity_zz": 3.1, "gap_ev": {"r2scan": 3.043, "hse06": 4.113, "dielectric_dependent_pbe0": 5.553, "dielectric_dependent_pbe0_with_vibrations": 5.196}, "cations": {"Ga": {"anions_around": 4.333, "median_bond_angstrom": 1.873}, "Mg": {"anions_around": 4.806, "median_bond_angstrom": 2.031}}, "largest_force_left_ev_angstrom": 0.023, "structure_from_learned_potential": {"lattice_angstrom": [[11.633, 0.0, 0.0], [0.0, 11.633, 0.0], [0.0, 0.0, 11.633]], "sites_fractional": [["Mg", 0.4762, 0.8682, 0.4565], ["O", 0.4045, 0.6592, 0.0741], ["Ga", 0.4123, 0.0305, 0.9377], ["O", 0.5639, 0.2867, 0.194], ["O", 0.9351, 0.3317, 0.8033], ["O", 0.8423, 0.5451, 0.8337], ["Mg", 0.2461, 0.4587, 0.7524], ["O", 0.2946, 0.383, 0.4061], ["O", 0.2511, 0.8627, 0.1607], ["Ga", 0.8131, 0.0103, 0.5396], ["Mg", 0.348, 0.3118, 0.8961], ["O", 0.5765, 0.4758, 0.05], ["Ga", 0.403, 0.194, 0.6961], ["Mg", 0.9294, 0.8701, 0.3714], ["Mg", 0.4238, 0.721, 0.6745], ["Ga", 0.2618, 0.9013, 0.7282], ["Ga", 0.0744, 0.2791, 0.7327], ["O", 0.2999, 0.1657, 0.5762], ["O", 0.7114, 0.4022, 0.3403], ["Mg", 0.9497, 0.187, 0.4363], ["O", 0.7588, 0.3826, 0.9852], ["Ga", 0.4161, 0.4931, 0.0675], ["Ga", 0.7498, 0.5108, 0.7055], ["Ga", 0.3607, 0.6793, 0.9149], ["Ga", 0.697, 0.8004, 0.606], ["O", 0.6223, 0.5029, 0.801], ["O", 0.8409, 0.8259, 0.5244], ["Mg", 0.6114, 0.1664, 0.8528], ["O", 0.5599, 0.998, 0.883], ["O", 0.3094, 0.3683, 0.0592], ["O", 0.6472, 0.0624, 0.255], ["Ga", 0.4745, 0.4832, 0.7614], ["O", 0.9122, 0.5633, 0.2398], ["O", 0.4589, 0.0578, 0.0883], ["Mg", 0.9775, 0.8496, 0.6572], ["O", 0.7634, 0.6292, 0.4285], ["O", 0.7673, 0.164, 0.507], ["O", 0.7349, 0.3938, 0.6042], ["O", 0.5496, 0.1415, 0.6858], ["Mg", 0.5952, 0.1228, 0.5176], ["Ga", 0.9818, 0.8612, 0.9595], ["Mg", 0.0141, 0.5946, 0.1107], ["Mg", 0.3952, 0.2187, 0.0995], ["O", 0.1811, 0.3306, 0.8518], ["O", 0.774, 0.1679, 0.8006], ["Mg", 0.0869, 0.6201, 0.3547], ["Mg", 0.6915, 0.2276, 0.3082], ["Mg", 0.4757, 0.0737, 0.2675], ["O", 0.3843, 0.557, 0.6576], ["O", 0.9719, 0.5263, 0.467], ["O", 0.1234, 0.307, 0.1942], ["O", 0.9679, 0.2301, 0.0241], ["O", 0.2839, 0.9446, 0.8805], ["O", 0.5032, 0.2623, 0.95], ["Mg", 0.7935, 0.7985, 0.0763], ["Ga", 0.1907, 0.1803, 0.2741], ["Mg", 0.5939, 0.6582, 0.4086], ["O", 0.2108, 0.6082, 0.4774], ["O", 0.4178, 0.4718, 0.2299], ["O", 0.54, 0.8029, 0.3218], ["O", 0.1613, 0.586, 0.2044], ["Mg", 0.1226, 0.6965, 0.7989], ["O", 0.7159, 0.686, 0.9601], ["Mg", 0.2379, 0.7062, 0.1116], ["O", 0.4724, 0.7519, 0.8354], ["Mg", 0.3547, 0.5226, 0.4908], ["Ga", 0.9698, 0.2669, 0.1711], ["Mg", 0.6666, 0.8979, 0.2661], ["O", 0.2093, 0.6986, 0.9443], ["Mg", 0.041, 0.0672, 0.6227], ["Mg", 0.6323, 0.0342, 0.0769], ["O", 0.7095, 0.1703, 0.0127], ["O", 0.9834, 0.2258, 0.6009], ["Ga", 0.7928, 0.6581, 0.2747], ["O", 0.0724, 0.7881, 0.3742], ["O", 0.83, 0.9161, 0.9574], ["O", 0.2923, 0.8841, 0.4461], ["O", 0.6454, 0.6257, 0.2287], ["O", 0.8883, 0.271, 0.299], ["O", 0.6988, 0.8535, 0.7614], ["O", 0.2394, 0.1298, 0.0347], ["O", 0.0932, 0.5378, 0.7616], ["Mg", 0.609, 0.8222, 0.9151], ["O", 0.628, 0.8607, 0.0936], ["Ga", 0.8394, 0.25, 0.928], ["Ga", 0.6316, 0.4001, 0.4778], ["Ga", 0.1847, 0.0836, 0.8894], ["Mg", 0.8201, 0.7212, 0.8242], ["O", 0.9431, 0.0192, 0.4455], ["O", 0.1625, 0.3772, 0.6223], ["O", 0.8136, 0.8168, 0.2551], ["O", 0.4652, 0.0371, 0.4333], ["O", 0.0314, 0.4685, 0.0071], ["Ga", 0.6239, 0.3073, 0.046], ["Mg", 0.2465, 0.4418, 0.2364], ["O", 0.6574, 0.96, 0.5596], ["Ga", 0.3315, 0.0199, 0.5183], ["O", 0.3983, 0.9419, 0.6495], ["O", 0.3976, 0.3468, 0.733], ["Ga", 0.888, 0.6575, 0.5273], ["O", 0.129, 0.0395, 0.2419], ["O", 0.55, 0.7494, 0.5594], ["O", 0.5556, 0.2651, 0.4382], ["Ga", 0.9844, 0.4749, 0.8604], ["Mg", 0.5316, 0.7349, 0.1649], ["O", 0.3456, 0.1449, 0.8372], ["O", 0.124, 0.1982, 0.4161], ["Ga", 0.6977, 0.5288, 0.9491], ["O", 0.1373, 0.9291, 0.6294], ["O", 0.961, 0.7455, 0.0625], ["Mg", 0.5944, 0.4672, 0.2289], ["O", 0.0804, 0.9806, 0.9799], ["O", 0.8956, 0.995, 0.6769], ["Mg", 0.8704, 0.447, 0.3568], ["Mg", 0.0923, 0.5382, 0.5852], ["Mg", 0.1369, 0.3357, 0.0158], ["Mg", 0.8238, 0.2481, 0.6544], ["Mg", 0.8037, 0.9957, 0.8144], ["O", 0.348, 0.1918, 0.262], ["Mg", 0.1741, 0.7701, 0.529], ["O", 0.2555, 0.7474, 0.7002], ["Ga", 0.183, 0.9893, 0.1006], ["O", 0.5221, 0.5109, 0.4508], ["O", 0.1004, 0.125, 0.769], ["Mg", 0.437, 0.3249, 0.331], ["Ga", 0.2146, 0.2898, 0.5038], ["O", 0.7784, 0.6586, 0.6559], ["O", 0.0256, 0.701, 0.6016], ["O", 0.3777, 0.5137, 0.8895], ["Mg", 0.1878, 0.8903, 0.3134], ["O", 0.9802, 0.7893, 0.8162], ["Mg", 0.559, 0.9676, 0.7107]]}, "structure_after_r2scan": {"lattice_angstrom": [[11.388, -0.161, -0.225], [-0.161, 11.82, 0.027], [-0.225, 0.027, 11.698]], "sites_fractional": [["Mg", 0.4802, 0.8727, 0.4548], ["O", 0.4017, 0.6535, 0.0736], ["Ga", 0.4144, 0.031, 0.9356], ["O", 0.5673, 0.2851, 0.1912], ["O", 0.932, 0.3347, 0.7999], ["O", 0.8477, 0.5487, 0.8384], ["Mg", 0.2455, 0.4585, 0.7561], ["O", 0.2927, 0.3827, 0.4072], ["O", 0.2491, 0.8616, 0.1598], ["Ga", 0.8087, 0.0131, 0.5385], ["Mg", 0.3479, 0.304, 0.8936], ["O", 0.5792, 0.4721, 0.0494], ["Ga", 0.4026, 0.1923, 0.6964], ["Mg", 0.9277, 0.8718, 0.3783], ["Mg", 0.4249, 0.7155, 0.6756], ["Ga", 0.2665, 0.9004, 0.7278], ["Ga", 0.0727, 0.2797, 0.7326], ["O", 0.2966, 0.1639, 0.5735], ["O", 0.7104, 0.4051, 0.3443], ["Mg", 0.9442, 0.1874, 0.4348], ["O", 0.764, 0.3831, 0.9851], ["Ga", 0.4154, 0.4898, 0.0656], ["Ga", 0.7529, 0.511, 0.709], ["Ga", 0.3603, 0.6749, 0.9138], ["Ga", 0.6954, 0.8013, 0.607], ["O", 0.6254, 0.5004, 0.8021], ["O", 0.84, 0.8264, 0.5284], ["Mg", 0.6146, 0.1644, 0.8545], ["O", 0.5626, 0.9985, 0.8833], ["O", 0.3149, 0.3612, 0.0515], ["O", 0.6488, 0.062, 0.2573], ["Ga", 0.4739, 0.4797, 0.7634], ["O", 0.9101, 0.5665, 0.2415], ["O", 0.4593, 0.0573, 0.0876], ["Mg", 0.9769, 0.8523, 0.6559], ["O", 0.7599, 0.6362, 0.429], ["O", 0.7651, 0.1655, 0.5043], ["O", 0.7365, 0.3953, 0.6084], ["O", 0.5519, 0.1431, 0.686], ["Mg", 0.591, 0.1268, 0.5186], ["Ga", 0.9856, 0.8538, 0.9588], ["Mg", 0.0096, 0.5898, 0.1097], ["Mg", 0.3989, 0.2183, 0.0996], ["O", 0.179, 0.3328, 0.8515], ["O", 0.7778, 0.1638, 0.8017], ["Mg", 0.0825, 0.6243, 0.3515], ["Mg", 0.6912, 0.2294, 0.3122], ["Mg", 0.4743, 0.0722, 0.2661], ["O", 0.3804, 0.5544, 0.6611], ["O", 0.9666, 0.5302, 0.4697], ["O", 0.1269, 0.309, 0.1958], ["O", 0.9731, 0.2311, 0.0243], ["O", 0.2828, 0.9424, 0.88], ["O", 0.5066, 0.2568, 0.9475], ["Mg", 0.7969, 0.7972, 0.0788], ["Ga", 0.19, 0.181, 0.2759], ["Mg", 0.5877, 0.6591, 0.4083], ["O", 0.2107, 0.6092, 0.4755], ["O", 0.4183, 0.4671, 0.2288], ["O", 0.5394, 0.8046, 0.3211], ["O", 0.1606, 0.5893, 0.2055], ["Mg", 0.1187, 0.6964, 0.787], ["O", 0.7163, 0.684, 0.9614], ["Mg", 0.2337, 0.7074, 0.1054], ["O", 0.4727, 0.7502, 0.8371], ["Mg", 0.353, 0.5205, 0.4954], ["Ga", 0.9684, 0.2735, 0.1687], ["Mg", 0.6684, 0.8992, 0.2649], ["O", 0.2067, 0.6976, 0.9367], ["Mg", 0.0428, 0.0699, 0.6234], ["Mg", 0.6346, 0.0363, 0.079], ["O", 0.7154, 0.1719, 0.0149], ["O", 0.9828, 0.2254, 0.5994], ["Ga", 0.7914, 0.66, 0.278], ["O", 0.0686, 0.7881, 0.377], ["O", 0.8306, 0.9074, 0.955], ["O", 0.2918, 0.8829, 0.4477], ["O", 0.6401, 0.6254, 0.2286], ["O", 0.8862, 0.2758, 0.2942], ["O", 0.6971, 0.8544, 0.7597], ["O", 0.2406, 0.1294, 0.032], ["O", 0.0933, 0.5364, 0.7586], ["Mg", 0.6134, 0.8251, 0.9153], ["O", 0.6293, 0.8617, 0.0933], ["Ga", 0.842, 0.2518, 0.9267], ["Ga", 0.6317, 0.4032, 0.4798], ["Ga", 0.1817, 0.0763, 0.8886], ["Mg", 0.8179, 0.7208, 0.8257], ["O", 0.937, 0.0217, 0.4444], ["O", 0.1632, 0.3784, 0.6204], ["O", 0.8155, 0.816, 0.2554], ["O", 0.4613, 0.0395, 0.4309], ["O", 0.0356, 0.4654, 0.0094], ["Ga", 0.6288, 0.3062, 0.0461], ["Mg", 0.2438, 0.4488, 0.2437], ["O", 0.6519, 0.9599, 0.5569], ["Ga", 0.3293, 0.0194, 0.518], ["O", 0.3991, 0.9511, 0.6516], ["O", 0.3975, 0.3431, 0.7338], ["Ga", 0.8859, 0.6581, 0.5321], ["O", 0.1349, 0.0374, 0.2431], ["O", 0.5446, 0.7491, 0.5577], ["O", 0.5543, 0.2677, 0.4392], ["Ga", 0.9893, 0.4741, 0.8609], ["Mg", 0.5299, 0.7359, 0.1639], ["O", 0.3435, 0.1412, 0.8337], ["O", 0.1189, 0.2005, 0.4124], ["Ga", 0.7004, 0.528, 0.9511], ["O", 0.1379, 0.9339, 0.6303], ["O", 0.965, 0.7414, 0.0631], ["Mg", 0.5965, 0.4656, 0.2257], ["O", 0.08, 0.978, 0.9807], ["O", 0.8952, 0.9961, 0.6756], ["Mg", 0.873, 0.4467, 0.3544], ["Mg", 0.095, 0.5389, 0.5836], ["Mg", 0.1396, 0.3315, 0.0155], ["Mg", 0.8229, 0.2494, 0.6556], ["Mg", 0.8127, 0.996, 0.8161], ["O", 0.3494, 0.191, 0.2604], ["Mg", 0.1753, 0.7695, 0.5279], ["O", 0.2572, 0.7498, 0.6947], ["Ga", 0.1874, 0.9922, 0.1029], ["O", 0.5217, 0.512, 0.4591], ["O", 0.0934, 0.1277, 0.773], ["Mg", 0.4336, 0.3248, 0.3316], ["Ga", 0.212, 0.2901, 0.5055], ["O", 0.7756, 0.6581, 0.6576], ["O", 0.0287, 0.7031, 0.6066], ["O", 0.3779, 0.5133, 0.888], ["Mg", 0.187, 0.8865, 0.3111], ["O", 0.98, 0.7906, 0.8137], ["Mg", 0.5629, 0.9708, 0.7109]]}, "run_times": ["r²SCAN and HSE06 on the channel's crystal in our DFT code (8 atoms): 8 s on 16 vCPUs (Intel Xeon).", "melt, quench and vibrations of the glass with PET-MAD, 6 runs (132 atoms): 2,598 to 3,046 s each on 4 vCPUs (AMD EPYC).", "r²SCAN relaxation of the glass in our DFT code, 6 runs (132 atoms): 172 to 951 s each on 16 vCPUs (AMD EPYC, Intel Xeon).", "levels of the glass in our DFT code, once with HSE06 and twice with dielectric-dependent PBE0, 6 runs (132 atoms): 370 to 1,791 s each on 16 vCPUs (AMD EPYC, Intel Xeon).", "melt and quench of the insulator on the channel with PET-MAD, 10 runs (301 atoms): 788 to 1,693 s each on 16 vCPUs (AMD EPYC, Intel Xeon).", "r²SCAN relaxation of the stack in our DFT code, 10 runs (397 atoms): 201 to 540 s each on 16 vCPUs (AMD EPYC, Intel Xeon)."]}